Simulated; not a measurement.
{"formula": "C4H3KN2O4", "space_group": "C2/c", "property": "surface energy and band edges", "of": {"face": "(0 1 0)", "termination": "O, with H at 0.24 Å beneath it as cut"}, "method": {"name": "r²SCAN+rVV10 on a slab, with HSE06 for the band edges that are marked so", "program": "dft", "known_error": "In our tests on ten faces, ionisation energies were on average 0.4 eV off in HSE06 and 0.8 in r²SCAN, and up to 1.1 and 1.7 too low (MgO), and seven faces' affinities 0.3 and 0.4 eV off on average, and up to 0.9 and 1.2; the surface energy is untested."}, "notes": ["The cut breaks 8.6 K–O (2.74 to 3.28 Å) bonds per nm², for the two new faces together.", "The slab is bare and stoichiometric. A learned potential (PET-OMat) chose its cut and starting positions, from which r²SCAN+rVV10 relaxed it, with its middle held. A reconstruction may have been missed.", "The remaining notes are on the crystal's structure and ground state.", "The gap in r²SCAN+rVV10 is typically 20 to 30% too narrow, by our tests."], "structure": {"cell": {"a": 8.48, "b": 13.359, "c": 11.119, "beta": 99.58}, "sites": [["K", "8f", 0.1378, 0.0931, 0.4389], ["C", "8f", 0.1326, 0.2795, 0.8717], ["C", "8f", 0.1698, 0.1747, 0.8637], ["C", "8f", 0.1891, 0.3494, 0.1964], ["C", "8f", 0.2175, 0.3648, 0.8424], ["O", "8f", 0.0912, 0.1084, 0.904], ["O", "8f", 0.1101, 0.2686, 0.5484], ["O", "8f", 0.1299, 0.4469, 0.872], ["O", "8f", 0.1593, 0.1211, 0.1985], ["N", "8f", 0.0008, 0.3174, 0.9154], ["N", "8f", -0.0062, 0.4146, 0.9156], ["H", "8f", 0.0843, 0.3057, 0.1567], ["H", "8f", 0.163, 0.4291, 0.1887], ["H", "8f", 0.2162, 0.3275, 0.2924]], "relaxed_in": "r²SCAN+rVV10", "starting_structure": "a measured one from the Crystallography Open Database", "slab": {"atoms": 168, "thickness_A": 20.0, "surface_cell": {"a": 8.48, "b": 11.12, "gamma": 99.6}}}, "values": {"surface_energy_J_per_m2": 0.17, "ionisation_energy_eV": 5.99, "electron_affinity_eV": 2.77, "ionisation_energy_hse06_eV": 6.44, "electron_affinity_hse06_eV": 2.36, "gap_at_face_eV": 3.22, "tensile_surface_stress_averaged_over_directions_N_per_m": 0.1, "outer_atoms_move_out_from_slab_middle_A": {"O": 0.02}}, "ground_state": {"method": "r²SCAN+rVV10", "program": "dft", "energy_above_hull_meV_per_atom": 446, "magnetic_order": "none"}, "notes_on_the_results": {"notes": ["Another cut of this face gives 0.31 J/m²."]}, "run_times": {"this_property": ["The learned potential PET-OMat, first guess at the structure, which DFT may not use (56 atoms): 38 s on 4 vCPUs (AMD EPYC).", "The learned potential PET-OMat, screening and relaxations of candidate slabs, 4 runs: from 6.0 min (at most 128 atoms, 1 face) to 15 min (at most 200 atoms, 6 faces) on 16 vCPUs, summing to 44 min.", "r²SCAN+rVV10 single point, 20 runs: from 14 s (56 atoms, 3×3×3 k-mesh) to 58 min (280 atoms, 4 k-points, cell with vacuum) on 16 vCPUs, summing to 2.2 h.", "r²SCAN+rVV10 single point (280 atoms, 25 k-points, cell with vacuum): 68 min on 32 vCPUs (AMD EPYC).", "r²SCAN+rVV10 relaxation in a fixed cell, unconverged (168 atoms, 4 k-points, cell with vacuum, 50 steps): 2.1 h on 16 vCPUs (AMD EPYC).", "r²SCAN+rVV10 relaxation in a fixed cell, 10 runs (cell with vacuum): from 5.0 min (56 atoms, 9 k-points, 18 steps) to 1.8 h (280 atoms, 4 k-points, 9 steps) on 16 vCPUs, summing to 3.7 h.", "r²SCAN+rVV10 single point with band energies (280 atoms, 4 k-points, bands at 12 k-points, cell with vacuum): 30 min on 32 vCPUs (AMD EPYC).", "r²SCAN+rVV10 single point with band energies, 6 runs: from 15 s (56 atoms, 12 k-points, bands at 1 k-point) to 8.5 min (168 atoms, 6 k-points, bands at 17 k-points, cell with vacuum) on 16 vCPUs, summing to 21 min.", "HSE06 single point with band energies (56 atoms, 12 k-points, bands at 2 k-points): 5.5 min on 16 vCPUs (AMD EPYC).", "HSE06 single point (168 atoms, 2 k-points, cell with vacuum): 17 min on 32 vCPUs (AMD EPYC).", "HSE06 single point, 4 runs (4 k-points, cell with vacuum): from 4.3 min (56 atoms) to 40 min (112 atoms) on 16 vCPUs (AMD EPYC), summing to 84 min.", "Together these used 232 vCPU-hours.", "These runs were for 5 cuts of its faces together."]}}